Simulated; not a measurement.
{"formula": "YCuO2", "space_group": "R-3m", "property": "band gap", "method": {"name": "HSE06, without phonons or spin–orbit coupling, but for the values that name the coupling", "program": "dft", "known_error": "In our tests on 80 compounds of Cu or Ag, HSE06 missed the measured gap by 0.35 eV on average, and was usually too narrow."}, "notes": ["HSE06's band edges were sought on its k-mesh, at points where the ground state's bands lie at or near their edges, and where its own levels pointed to a narrower gap. So a place that symmetry doesn't fix is usually taken from those bands, and is only rough.", "Coordinates of k are in the reciprocal axes of the conventional cell.", "The remaining notes are on the crystal's structure and ground state.", "r²SCAN binds monovalent Cu in oxides too weakly against divalent Cu and the metal, by about 0.1 eV for each Cu atom in our test against measurement. So it makes Cu₂O unstable against CuO and Cu, though the real one is stable."], "values": {"band_gap_eV": 3.92, "gap_type": "indirect", "valence_top_at": "near k = (0.33, 0.34, 0.5)", "conduction_bottom_at": "zone-boundary point k = (0.5, 0, 0.5)", "least_direct_gap_eV": 4.01, "least_direct_gap_at": "zone-boundary point k = (0.5, 0, 0.5)", "band_gap_with_spin_orbit_eV": 3.89}, "measured": ["Measured on CuYO2 (phase not stated): optical gap 3.5 eV."], "structure": {"cell": {"a": 3.533, "c": 17.001}, "sites": [["Y", "3a", 0, 0, 0], ["Cu", "3b", 0, 0, 0.5], ["O", "6c", 0, 0, 0.3936]], "relaxed_in": "r²SCAN", "starting_structure": "a calculated one from the Materials Project"}, "ground_state": {"method": "r²SCAN", "program": "dft", "energy_above_hull_meV_per_atom": 21, "band_gap_eV": 2.92, "magnetic_order": "none"}, "notes_on_the_results": {"notes": ["The gap with spin–orbit coupling is HSE06's, less the 0.03 eV that the coupling takes from the gap in r²SCAN on this structure."]}, "run_times": {"this_property": ["HSE06 single point with band energies, 2 runs (4 atoms, 196 k-points): 40 s (bands at 1 k-point) and 44 s (bands at 3 k-points) on 16 vCPUs (Intel Xeon).", "r²SCAN+SOC single point with band energies (4 atoms, 196 k-points, with a search for the band edges): 40 s on 4 vCPUs (Intel Xeon).", "Together these used 25 vCPU-minutes.", "Of these, the runs added for a study of the band edges with spin–orbit coupling used 2.7 vCPU-minutes."]}}